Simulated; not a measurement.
{"formula": "BaCaPd10", "space_group": "Pmmm", "property": "electric field gradients and quadrupole couplings", "method": {"name": "r²SCAN", "program": "our DFT code", "known_error": "In our tests on 74 crystals, 83 quadrupole couplings of various elements lay typically 10% from the measured ones, and within 25% four times in five, though small ones can be far off."}, "notes": ["The gradients are for atoms at rest. Vzz is the tensor's principal value of largest size. A coupling is the size of eQVzz/h, for the isotope's tabulated quadrupole moment Q (Stone, IAEA, INDC(NDS)-0833, 2021). A site's number counts its element's sites in the structure's order."], "caution": "Some of these results are doubtful; see the notes after them.", "values": {"sites": {"Ba": {"Vzz_1e21_V_per_m2": 5.79, "asymmetry": 0.12, "Vzz_axis": "along a", "isotope": "137Ba", "quadrupole_coupling_size_MHz": 33.1, "highest_NQR_line_MHz": 16.6}, "Ca": {"Vzz_1e21_V_per_m2": 2.7, "asymmetry": 0.08, "isotope": "43Ca", "quadrupole_coupling_size_MHz": 2.66, "highest_NQR_line_MHz": 0.57}, "Pd1": {"Vzz_1e21_V_per_m2": 0.59, "asymmetry": 0.45, "isotope": "105Pd", "quadrupole_coupling_size_MHz": 9.41, "highest_NQR_line_MHz": 2.72}, "Pd2": {"Vzz_1e21_V_per_m2": -3.55, "asymmetry": 0.65, "isotope": "105Pd", "quadrupole_coupling_size_MHz": 56.7, "highest_NQR_line_MHz": 15.9}, "Pd3": {"Vzz_1e21_V_per_m2": 0.75, "asymmetry": 0.53, "isotope": "105Pd", "quadrupole_coupling_size_MHz": 11.9, "highest_NQR_line_MHz": 3.4}, "Pd4": {"Vzz_1e21_V_per_m2": -3.04, "asymmetry": 0.34, "isotope": "105Pd", "quadrupole_coupling_size_MHz": 48.6, "highest_NQR_line_MHz": 14.3}, "Pd5": {"Vzz_1e21_V_per_m2": -1.61, "asymmetry": 0.8, "isotope": "105Pd", "quadrupole_coupling_size_MHz": 25.7, "highest_NQR_line_MHz": 7.03}}}, "structure": {"cell": {"a": 4.41, "b": 5.397, "c": 9.383}, "sites": [["Ba", "1a", 0, 0, 0], ["Ca", "1g", 0, 0.5, 0.5], ["Pd", "1d", 0.5, 0, 0.5], ["Pd", "1f", 0.5, 0.5, 0], ["Pd", "2q", 0, 0, 0.3414], ["Pd", "2r", 0, 0.5, 0.1779], ["Pd", "4v", 0.5, 0.2521, 0.2561]], "relaxed_in": "r²SCAN", "starting_structure": "a calculated one from the Alexandria database"}, "ground_state": {"method": "r²SCAN", "program": "our DFT code", "energy_above_hull_meV_per_atom": 8, "magnetic_order": "none"}, "notes_on_the_results": {"notes": ["The gradient at Pd1, Pd2, Pd3, Pd4 and Pd5 is what is left of large parts that cancel. In our repeats of gradients over 0.3 × 10²¹ V/m² that passed our other checks, our DFT code's and VASP's sizes differed by over a quarter at 3 of 36 sites of Pd and 12 of 55 of Pt.", "At Ca, Pd1, Pd2, Pd3, Pd4 and Pd5, a coarser mesh of k-points may change the gradient by up to a quarter, or by 0.04 × 10²¹ V/m² where it is small.", "Where the asymmetry is near 1, Vzz's sign and axis say little."]}, "run_times": {"this_property": ["Our DFT code, r²SCAN single point with electric field gradients (12 atoms, 880 k-points): 13 s on 16 vCPUs (AMD EPYC).", "Our DFT code, r²SCAN single point with electric field gradients (12 atoms, 392 k-points): 46 s on 4 vCPUs (AMD EPYC).", "Together these used 6.5 vCPU-minutes."]}}